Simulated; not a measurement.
{"material": "amorphous Si₆₄C₃₆ at 2.094 g/cm³", "family": "covalent amorphous films", "design": {"base": "Si", "second": "C", "second_percent": 36, "third": null, "third_percent": 0, "fourth": null, "fourth_percent": 0, "packing": 84}, "method": "VASP, version 6.6.1. Learned potentials (NEP89, and with Si also a NEP fitted to PBEsol) cool six melts of 100 to 155 atoms at the design's density, with springs that keep H₂, N₂ and O₂ from forming, and with Si also keep O from bonding to C or H. Each melt is cooled at four rates, and PET-MAD anneals the lowest in energy of those with no crystallites or stacked layers, so a design can end amorphous only because it was cooled faster. r²SCAN+rVV10 (PAW, one k-point) relaxes each glass's atoms at 0 K, and gives its stresses under strains of 1.5%, in which the potential proposes how the ions follow. Directions in which it slides are pinned, which can raise a modulus and lower κ, and a cell over 1.6 times as stiff as the median is left out. On four cells, r²SCAN gives the spectrum of independent electrons, whose empty bands are raised by HSE06's shift, and a finite field gives ε∞ and the Born charges, for κ. Where those miss their sum rule by over 0.015 e an atom the field is run again, and one that stays over 0.1 is left out. The index is from that ε∞, with the spectrum's dispersion. A cell has no ε∞ where its r²SCAN gap at the field's one k-point is under 0.25 eV, or where ε∞ differs by over 1.4 times between axes, is over 20, or lies far above its own spectrum's sum. Each cell's numbers of atoms are rounded so that it has an even number of electrons. The random starts are fixed, so a design always gives the same cells, and designs a point or two apart often share some.", "check_against_measurements": {"summary": "Against measurements on deposited films, at their measured densities, this method's mean error, and its root-mean-square error in a change, were: Young's modulus 15% high and 31% (9 cases, and 4 with no value); index 31% high and 76% (10 cases, and 7 with no value); dielectric constant κ 4% low and 23% (13 cases, and 1 with no value). Over amorphous materials of all sorts, they were 1% high and 2% for 50 bond lengths, and 1% high and 13% for 53 coordination numbers. The index did no better than predicting no change. No formation energy or thermal conductivity was compared.", "properties": {"Young's modulus": {"bar": "missed, with an error in a change of 31%, against a bar of 22% and 143% for predicting no change", "least_change_taken_as_resolved": "37%"}, "dielectric constant κ": {"bar": "missed, with an error in a change of 23%, against a bar of 15% and 40% for predicting no change", "least_change_taken_as_resolved": "27%"}, "mean bond length": {"bar": "missed, with an error in a change of 2.7% among films, against a bar of 2% and 22% for predicting no change", "least_change_taken_as_resolved": "4%"}, "mean coordination number": {"bar": "missed, with an error in a change of 13% (15% among films), against a bar of 10% and 69% for predicting no change", "least_change_taken_as_resolved": "17%"}}, "failed": {"refractive index": "an error in a change of 76%, against a bar of 3.5% and 18% for predicting no change"}}, "no_result": "Too few cells gave a relaxed glass. At this density 6 of the 6 melts ended with a large hole, or with no network that runs through the cell in all three directions, and are left out.", "run_times": ["melt and quenches on learned NEPs in LAMMPS, and an anneal on PET-MAD-S 1.6, 6 runs (100 atoms): 3,935 to 4,985 s each on 4 vCPUs (AMD EPYC)."]}